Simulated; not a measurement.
{"formula": "CoC4N6", "space_group": "Pnnm", "property": "magnetic ordering temperature, exchange couplings and magnons", "method": {"name": "r²SCAN fit to collinear orders' energies, with a classical Monte Carlo", "program": "The DFT code and UppASD 6.0.2", "known_error": "On insulators in our tests, it came within a quarter of the measured ordering temperature for 8 of 17, and was mostly too high."}, "notes": ["The couplings are from the energies of collinear orders, with the relaxed crystal held. 16 runs were made, in cells of up to 44 atoms. The k-meshes have 16 to 36 points.", "The Curie–Weiss temperature is much rougher than an ordering temperature, and can have the wrong sign where couplings compete.", "A coupling's neighbours are the number of such pairs that an atom of its first site has, on average.", "With the same couplings, quantum spins S would have mean-field and Curie–Weiss temperatures (S + 1)/S times as large as these classical ones.", "The remaining notes are on the crystal's structure and ground state.", "r²SCAN can choose the wrong magnetic order, or give one to a crystal that really has none."], "caution": "The crystal's structure or ground state is in some doubt; see the notes after the results.", "structure": {"cell": {"a": 6.029, "b": 7.057, "c": 7.38}, "sites": [["Co", "2a", 0, 0, 0], ["C", "8h", 0.2516, 0.3392, 0.1529], ["N", "4g", 0.1837, 0.2664, 0], ["N", "8h", 0.1964, 0.8945, 0.205]], "relaxed_in": "r²SCAN", "starting_structure": "a measured one from the Crystallography Open Database"}, "values": {"curie_temperature_K": 25, "mean_field_temperature_K": 33, "curie_weiss_temperature_K": 33, "model_keeps_the_order": true, "magnon_bandwidth_meV": 12, "spin_wave_stiffness_meV_Å2": 32, "exchange_stiffness_pJ_per_m": 0.25, "mean_spins_with_what_they_induce_μB": {"Co": 3.0}, "chief_couplings": [{"pair": "Co–Co", "distance_Å": 5.93, "neighbours": 8, "J_meV": 1.1}, {"pair": "Co–Co", "distance_Å": 7.38, "neighbours": 2, "J_meV": -0.13}, {"pair": "Co–Co", "distance_Å": 9.28, "neighbours": 2, "J_meV": -0.01}]}, "ground_state": {"method": "r²SCAN", "program": "dft", "energy_above_hull_meV_per_atom": 333, "magnetic_order": "ferromagnetic"}, "notes_on_the_results": {"notes": ["They are fitted to E = −Σ J e·e over pairs of unit vectors, so a positive J favours parallel spins. There are 5 couplings, out to 9.3 Å, which take in those of longer bonds. Of the couplings, 2 are too small to tell from none, and taken as none. The fit misses the energies by 0.01 meV per spin, where those energies span 8.8 meV per spin.", "All of one atom's couplings add up to: Co +8.52 meV.", "In the model this order is stable against every small turn, so no spiral, canting or other order lies lower.", "The magnons are from linear spin-wave theory without anisotropy. Their stiffness is the geometric mean of three principal values that run from 26 to 36 meV Å².", "The remaining notes are on the crystal's structure and ground state.", "Without a U, the gap in r²SCAN of a compound with moments on an open d shell can be several times too narrow."]}, "run_times": {"this_property": ["r²SCAN single point, 14 runs (44 atoms, spin-polarised): from 14 s (16 k-points) to 28 s (18 k-points) on 16 vCPUs (AMD EPYC), summing to 4.4 min.", "r²SCAN single point, 2 runs (22 atoms, 36 k-points, spin-polarised): 24 to 26 s each on 4 vCPUs (AMD EPYC).", "UppASD, classical Heisenberg Monte Carlo temperature scan with the model's ground state and spin waves (2 spins and 12 couplings per cell, supercells of some thousands of spins): 12 s on 16 vCPUs (Intel Xeon).", "Together these used 76 vCPU-minutes."]}}